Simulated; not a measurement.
{"formula": "CrMnGaC", "space_group": "R3m", "property": "Bader charges", "method": {"name": "r²SCAN, with Bader's analysis of the density", "program": "our DFT code", "known_error": "In our tests on over 100 crystals, our DFT code's and VASP's mean charges of an element differed by 0.01 e in the median, and by about 0.3 e at most, in perchlorates, where our DFT code's match a calculation with all the electrons."}, "notes": ["A Bader charge is not an oxidation state: in a salt it's usually smaller, and in an alloy it also counts how the atoms share the space.", "Our own script averages the atoms' charges, and gives any maximum of the density on a bond between two like atoms of a non-metal or metalloid to those atoms.", "Electrons between the atoms, as in an electride, count as an atom's unless the density has a maximum there.", "The remaining notes are on the crystal's structure and ground state.", "r²SCAN puts the magnetic metals Cr, Fe and Co too low in energy beside many of their compounds, so one that has been made can seem unstable, most of all where that element is among its competing phases.", "r²SCAN can give a metal moments that are too large, or that the real one lacks, and can choose the wrong order."], "caution": "The crystal's structure or ground state is in some doubt; see the notes after the results.", "values": {"mean_charges_e": {"Cr": 0.92, "Mn": 0.85, "Ga": -0.29, "C": -1.48}, "mean_basin_volumes_Å3": {"Cr": 9.8, "Mn": 10.0, "Ga": 16.2, "C": 9.6}}, "structure": {"cell": {"a": 2.91, "c": 18.644}, "sites": [["Cr", "3a", 0, 0, 0], ["Mn", "3a", 0, 0, 0.2204], ["Ga", "3a", 0, 0, 0.7762], ["C", "3a", 0, 0, 0.6131]], "relaxed_in": "r²SCAN", "starting_structure": "a calculated one from the Alexandria database"}, "ground_state": {"method": "r²SCAN", "program": "our DFT code", "energy_above_hull_meV_per_atom": 38, "magnetic_order": "antiferromagnetic", "kind_of_order_is_decided_in_this_method": false}, "notes_on_the_results": {"notes": ["The remaining notes are on the crystal's structure and ground state.", "The magnetic order is undecided, since the lowest states are too close to rank with confidence."]}, "run_times": {"this_property": ["Our DFT code, r²SCAN single point with Bader charges (8 atoms, 2,888 k-points, spin-polarised): 93 s on 16 vCPUs (Intel Xeon)."]}}